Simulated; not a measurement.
{"formula": "LiAcNH", "space_group": "P4/nmm", "property": "electric field gradients and quadrupole couplings", "method": {"name": "r²SCAN", "program": "dft", "known_error": "In our tests on 74 crystals, 83 quadrupole couplings of various elements lay typically 10% from the measured ones, and within 25% four times in five, though small ones can be far off."}, "notes": ["The gradients are for atoms at rest. Vzz is the tensor's principal value of largest size. A coupling is the size of eQVzz/h, for the isotope's tabulated quadrupole moment Q (Stone, IAEA, INDC(NDS)-0833, 2021).", "We haven't compared a gradient at Ac with measurement, so the known error doesn't cover it.", "Our tests had no ²H, and no ¹⁴N in a molecule. Where water or a CH₃, NH₃ or NH₄ group turns, a measured coupling is an average, and can be far smaller.", "The values leave out spin–orbit coupling.", "The remaining notes are on the crystal's structure and ground state.", "With spin–orbit coupling a gap in r²SCAN is usually too narrow, so it needn't be nearer the real one than the gap without."], "values": {"sites": {"Li": {"Vzz_1e21_V_per_m2": -0.23, "asymmetry": 0.0, "isotope": "7Li", "quadrupole_coupling_size_MHz": 0.218, "highest_NQR_line_MHz": 0.109}, "Ac": {"Vzz_1e21_V_per_m2": 39.3, "asymmetry": 0.0}, "N": {"Vzz_1e21_V_per_m2": -0.056, "asymmetry": 0.0, "Vzz_axis": "along c (towards a neighbouring Li)", "isotope": "14N", "quadrupole_coupling_size_MHz": 0.028, "highest_NQR_line_MHz": 0.021}, "H": {"Vzz_1e21_V_per_m2": -0.089, "asymmetry": 0.0, "isotope": "2H", "quadrupole_coupling_size_MHz": 0.0062, "highest_NQR_line_MHz": 0.0046}}}, "structure": {"origin_choice": 2, "cell": {"a": 3.859, "c": 7.743}, "sites": [["Li", "2c", 0.25, 0.25, 0.0931], ["Ac", "2c", 0.25, 0.25, 0.6743], ["N", "2c", 0.25, 0.25, 0.3552], ["H", "2a", 0.75, 0.25, 0]], "relaxed_in": "r²SCAN", "starting_structure": "a calculated one from the Alexandria database"}, "ground_state": {"method": "r²SCAN", "program": "dft", "energy_above_hull_meV_per_atom": 0, "magnetic_order": "none"}, "notes_on_the_results": {"notes": ["By Löwdin's projections, N's p orbital along the axis of Vzz holds 1.41 electrons, and the two across it 1.37 each on average. These counts move charge from anions to cations, so they compare only between sites with like neighbours, and to about 0.03 electron. In our tests an imbalance of under 0.2 electron followed the gradient poorly.", "The remaining notes are on the crystal's structure and ground state.", "At its size, the gap in r²SCAN is typically 20 to 40% too narrow, by our tests, and can be under half the real one."]}, "run_times": {"this_property": ["r²SCAN single point with electric field gradients (8 atoms, 384 k-points): 13 s on 4 vCPUs (Intel Xeon).", "r²SCAN single point (8 atoms, 384 k-points): 15 s on 4 vCPUs (Intel Xeon).", "Together these used 1.9 vCPU-minutes."]}}